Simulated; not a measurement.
{"property": "how strain changes a hop's barrier", "host": "fcc Ir", "formula": "Ir", "defect": "Pt on a site of Ir paired with a vacancy of Ir", "symbol": "Pt_Ir–v_Ir", "method": "Plane-wave PAW DFT, in a supercell of 108 sites with 4×4×4 k-points, Methfessel–Paxton smearing of 0.2 eV and the defect's own symmetry, at 0 K and without vibrations, dispersion or spin–orbit coupling. The starts are the lowest form and the highest saddle of the lowest path for long-range travel that a search with elastic bands had found in r²SCAN, without strain and with an older build. That path keeps the vacancy within 3.9 Å of the guest. PBEsol relaxed the atoms to 0.005 eV/Å without strain, and to 0.01 at each strain of the series. The saddle, to twice those forces, came from a minimum-mode search on 2×2×2 k-points that tested its curvature and order once but not its ends, and was mostly followed by relaxations across that mode and our own Newton steps along it. r²SCAN and RPBE each moved the atoms again, without strain. Each method has its own lattice and elastic constants, and its cutoff's middle is 390 eV in PBEsol, 570 eV in r²SCAN and 390 eV in RPBE. Each relaxed cell was searched for lower electronic states of that symmetry. A strained one starts from the unstrained structure and magnetic order, so another form may come lower under strain. Dipoles come from the stress less the perfect supercell's, averaged over the defect's own symmetry.", "known_error": "This kind missed its check against measurements. The main methods missed five measured migration volumes, all small and four of them in metals, by 93% of their mean size on average, and one in its sign. PBEsol came within 15% on average of ten activation volumes of diffusion in Cu, Ag, Au and Al, but those are mostly the vacancy's formation. Five interstitials' anisotropies at rest in bcc metals came within 4% on average, though four were measured only as one range. No compound or saddle's anisotropy was checked. The k-mesh suits the barrier and the migration volume, in which its error mostly cancels, but is coarse for each state's own relaxation volume and dipole. ", "definitions": "Strain and stress are positive in tension. The conventional cell's a lies along x and its b in the plane of x and y, and tensors are listed as xx, yy, zz, yz, xz and xy. The elastic dipole is minus the formation energy's slope in the strain, with the atoms' chemical potentials fixed. The relaxation volume is that energy's slope in the pressure, where 1 Å³ is 6.24 meV/GPa. It's the crystal's change of volume at a fixed number of sites. An atom's listed neighbours are only its nearest, and may leave out bonds that are over about a tenth longer. So these volumes and the series leave out the new site that a vacancy's atom may take elsewhere, which its formation volume and enthalpy would include. The barrier is the saddle's energy over the lowest form's, which needn't lie beside it, and leaves out the defect's formation. The migration dipole is the saddle's less the mean over the lowest form's orientations, and a positive migration volume means that pressure raises the barrier. Under biaxial strain the crystal is a film on the named plane with a free face, and under uniaxial stress a bar along the named direction with free sides, both by linear elasticity. Slopes are for the printed orientation under each equivalent plane or direction. The series takes at each sign the one that lowers the energy most, as if the defect could turn, and does so for the form and the saddle separately, so it gives the easiest copy of this hop, which needn't be enough for long-range travel. The barrier's slopes hold only while a strain splits the lowest form's orientations by less than kT.", "notes": ["The series changes the barrier by more than the margin at which the search met another form. No such rival was strained, so at the larger strains this needn't be the barrier to travel."], "host_crystal": {"space_group": "Fm-3m", "a_b_c_Å": {"PBEsol": [3.83, 3.83, 3.83], "r²SCAN": [3.845, 3.845, 3.845], "RPBE": [3.886, 3.886, 3.886]}, "volume_per_atom_Å3": {"PBEsol": 14.05, "r²SCAN": 14.21, "RPBE": 14.67}, "bulk_modulus_GPa": {"PBEsol": 387, "r²SCAN": 378, "RPBE": 332}, "elastic_constants_in_PBEsol_GPa": {"C11": 649, "C12": 257, "C44": 286}}, "lowest_form": {"structure_in_PBEsol": {"point_group_within_0.04_Å": "mm2", "in_words": "One Pt has 11 Ir at 2.68 to 2.81 Å, and lies on a site of Ir, which in the perfect crystal has 12 neighbours at a mean 2.71 Å. A site of Ir, which in the perfect crystal has 12 neighbours at a mean 2.71 Å, is empty, with 1 Pt at 2.63 Å and 11 Ir at 2.67 to 2.69 Å from its middle.", "nearest_atoms_Å": ["Pt -0.93 -0.93 0.00", "Ir 2.81 2.81 0.00", "Ir -0.96 2.81 0.00", "Ir 0.93 2.82 1.89", "Ir 2.81 -0.96 0.00", "Ir 2.82 0.93 1.89", "Ir 0.93 2.82 -1.89", "Ir 2.82 0.93 -1.89", "Ir 0.95 -0.97 1.91", "Ir -0.97 0.95 1.91", "Ir 0.95 -0.97 -1.91", "Ir -0.97 0.95 -1.91", "Ir -2.89 0.94 0.00", "Ir 0.94 -2.89 0.00", "Ir -2.90 -0.99 1.92", "Ir -0.99 -2.90 1.92", "Ir -2.90 -0.99 -1.92", "Ir -0.99 -2.90 -1.92", "Ir -2.92 -2.92 0.00"]}, "Bader_charges_and_volumes_in_PBEsol": "Pt -0.16 e and 15.5 Å³", "elastic_dipole_eV": {"PBEsol": [-10.6, -10.6, -10.3, 0.0, 0.0, 0.2], "r²SCAN": [-10.4, -10.4, -10.1, 0.0, 0.0, 0.2], "RPBE": [-9.0, -9.0, -8.7, 0.0, 0.0, 0.1]}, "relaxation_volume_Å3": {"PBEsol": -4.3, "r²SCAN": -4.4, "RPBE": -4.3}}, "saddle": {"structure_in_PBEsol": {"point_group_within_0.04_Å": "m", "in_words": "One Pt has 12 Ir at 2.68 to 2.93 Å, and lies on a site of Ir, which in the perfect crystal has 12 neighbours at a mean 2.71 Å. One Ir lies between the sites, with 4 Ir at 2.47 to 2.49 Å. A site of Ir, which in the perfect crystal has 12 neighbours at a mean 2.71 Å, is empty, with 10 Ir at 2.57 to 2.84 Å and 1 Pt at 2.58 Å from its middle. A site of Ir, which in the perfect crystal has 12 neighbours at a mean 2.71 Å, is empty, with 11 Ir at 2.57 to 2.84 Å from its middle.", "nearest_atoms_Å": ["Pt -2.08 -0.68 0.00", "Ir 0.70 0.26 0.00", "Ir 1.69 1.20 2.06", "Ir 1.69 1.20 -2.06", "Ir -0.28 -0.78 2.04", "Ir -0.28 -0.78 -2.04", "Ir 3.44 1.09 0.00", "Ir 1.57 2.96 0.00", "Ir -0.19 -2.59 0.00", "Ir 3.54 -2.64 0.00", "Ir -2.16 3.05 0.00", "Ir -2.18 1.19 1.93", "Ir -2.18 1.19 -1.93", "Ir -0.28 3.07 1.91", "Ir 3.55 -0.77 1.91", "Ir -0.28 3.07 -1.91", "Ir 3.55 -0.77 -1.91", "Ir 1.66 -2.66 1.91", "Ir 1.66 -2.66 -1.91", "Ir -4.09 1.18 0.00"]}, "Bader_charges_and_volumes_in_PBEsol": "Pt -0.17 e and 15.2 Å³; Ir +0.08 e and 16.8 Å³", "elastic_dipole_eV": {"PBEsol": [-8.2, -8.9, 10.0, 0.0, 0.0, -3.4], "r²SCAN": [-7.5, -8.1, 10.4, 0.0, 0.0, -3.8], "RPBE": [-6.5, -7.2, 10.0, 0.0, 0.0, -3.4]}, "relaxation_volume_Å3": {"PBEsol": -1.0, "r²SCAN": -0.7, "RPBE": -0.6}}, "hop": {"largest_moves_between_its_ends": "Ir by (-1.9, 1.9, 0.0) Å", "barrier_eV": {"PBEsol": 2.82, "r²SCAN": 2.7, "RPBE": 2.53}, "migration_dipole_eV": {"PBEsol": [2.3, 1.6, 20.5, 0.0, 0.0, -3.4], "r²SCAN": [2.7, 2.2, 20.6, 0.0, 0.0, -3.8], "RPBE": [2.4, 1.8, 18.9, 0.0, 0.0, -3.4]}, "migration_volume_Å3": {"PBEsol": 3.4, "r²SCAN": 3.6, "RPBE": 3.7}, "slopes_of_the_barrier": {"meV_per_%_of_biaxial_strain": {"(1 1 1), (1 1 -1)": {"PBEsol": -155, "r²SCAN": -165, "RPBE": -149}, "(1 -1 -1), (1 -1 1)": {"PBEsol": -86, "r²SCAN": -88, "RPBE": -81}}, "meV_per_%_of_strain_under_uniaxial_stress": {"[1 0 0]": {"PBEsol": 40, "r²SCAN": 37, "RPBE": 34}, "[0 1 0]": {"PBEsol": 48, "r²SCAN": 44, "RPBE": 41}, "[0 0 1]": {"PBEsol": -194, "r²SCAN": -193, "RPBE": -177}}}, "classical_rates_with_an_assumed_prefactor_of_1e13_per_s": {"at_400_°C": {"log10_of_hops_per_s": {"PBEsol": -8.1, "r²SCAN": -7.2, "RPBE": -5.9}, "factor_at_1_GPa_of_pressure": {"PBEsol": 0.7, "r²SCAN": 0.68, "RPBE": 0.67}, "range_of_the_methods_in_decades": 2.1}}}, "agreement_of_the_methods": "Each of the defect's volumes and slopes has 3 methods. Of the 8 that aren't close to zero, they agree on every sign, and their range is a median 10% of the largest size.", "series_in_PBEsol": {"hydrostatic_pressure": {"volume_change_%": [-1.5, 0.0, 1.5], "pressure_GPa": [6.04, 0.0, -5.57], "lowest_form": {"mean_distance_from_Pt_to_its_11_nearest_Ir_Å": [2.709, 2.724, 2.74], "mean_distance_from_an_empty_site_of_Ir_to_its_neighbours_Å": [2.657, 2.674, 2.692]}, "saddle": {"mean_distance_from_Pt_to_its_12_nearest_Ir_Å": [2.745, 2.761, 2.777], "mean_distance_from_an_empty_site_of_Ir_to_its_neighbours_less_any_that_has_left_its_site_Å": [2.707, 2.723, 2.739]}, "barrier_eV": [2.939, 2.816, 2.696]}, "biaxial_strain_on_(1 1 1)_unless_another_is_named": {"strain_%": [-2.0, -1.0, 0.0, 1.0, 2.0], "stress_GPa": [-19.63, -9.21, 0.0, 8.11, 15.22], "volume_change_per_unit_strain": 1.49, "lowest_form": {"plane": ["(1 1 1)", "(1 1 1)", null, "(1 -1 -1)", "(1 -1 -1)"], "mean_distance_from_Pt_to_its_11_nearest_Ir_Å": [2.692, 2.708, 2.724, 2.738, 2.753], "mean_distance_from_an_empty_site_of_Ir_to_its_neighbours_Å": [2.64, 2.657, 2.674, 2.691, 2.709]}, "saddle": {"plane": ["(1 -1 -1)", "(1 -1 -1)", null, "(1 1 1)", "(1 1 1)"], "mean_distance_from_Pt_to_its_12_nearest_Ir_Å": [2.733, 2.746, 2.761, 2.778, 2.795], "mean_distance_from_an_empty_site_of_Ir_to_its_neighbours_less_any_that_has_left_its_site_Å": [2.691, 2.707, 2.723, 2.737, 2.753]}, "barrier_eV": [2.93, 2.889, 2.816, 2.654, 2.476]}, "uniaxial_stress_along_[1 0 0]_unless_another_is_named": {"strain_%": [-1.0, 0.0, 1.0], "stress_GPa": [-5.1, 0.0, 4.96], "volume_change_per_unit_strain": 0.43, "lowest_form": {"direction": ["[1 0 0]", null, "[0 0 1]"], "mean_distance_from_Pt_to_its_11_nearest_Ir_Å": [2.721, 2.724, 2.731], "mean_distance_from_an_empty_site_of_Ir_to_its_neighbours_Å": [2.669, 2.674, 2.679]}, "saddle": {"direction": ["[0 1 0]", null, "[0 0 1]"], "mean_distance_from_Pt_to_its_12_nearest_Ir_Å": [2.758, 2.761, 2.766], "mean_distance_from_an_empty_site_of_Ir_to_its_neighbours_less_any_that_has_left_its_site_Å": [2.718, 2.723, 2.728]}, "barrier_eV": [2.76, 2.816, 2.625]}}, "run_times": ["PBEsol relaxation and search for lower states of the perfect supercell, in the DFT code (108 atoms): 64 s on 32 vCPUs (AMD EPYC).", "PBEsol relaxation and search for lower states, in the DFT code (107 atoms): 516 s on 32 vCPUs (AMD EPYC 9755).", "PBEsol relaxations and searches for lower states under strain of the perfect supercell, in the DFT code, 6 runs (108 atoms): 132 to 537 s each on 32 vCPUs (AMD EPYC).", "PBEsol relaxations and searches for lower states under strain, in the DFT code, 3 runs (107 atoms): 653 to 3,952 s each on 32 vCPUs (AMD EPYC, Intel Xeon).", "PBEsol saddle search, in the DFT code (107 atoms): 986 s on 32 vCPUs (AMD EPYC 9755).", "PBEsol saddle search and search for lower states, in the DFT code (107 atoms): 511 s on 32 vCPUs (AMD EPYC).", "PBEsol saddle searches and searches for lower states under strain, in the DFT code, 3 runs (107 atoms): 1,976 to 2,208 s each on 32 vCPUs (AMD EPYC 9755, Intel Xeon).", "r²SCAN relaxation and search for lower states of the perfect supercell, in the DFT code (108 atoms): 136 s on 32 vCPUs (AMD EPYC).", "r²SCAN relaxation and search for lower states, in the DFT code (107 atoms): 802 s on 32 vCPUs (AMD EPYC).", "r²SCAN saddle search and search for lower states, in the DFT code (107 atoms): 2,919 s on 32 vCPUs (Intel Xeon).", "RPBE relaxation and search for lower states of the perfect supercell, in the DFT code (108 atoms): 66 s on 32 vCPUs (AMD EPYC).", "RPBE relaxation and search for lower states, in the DFT code (107 atoms): 690 s on 32 vCPUs (Intel Xeon).", "RPBE saddle search and search for lower states, in the DFT code (107 atoms): 1,081 s on 32 vCPUs (Intel Xeon)."]}